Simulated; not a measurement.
{"formula": "Na3Cr3SnS8", "space_group": "R-3m", "property": "Bader charges", "method": {"name": "r²SCAN, with Bader's analysis of the density", "program": "our DFT code", "known_error": "In our tests on over 100 crystals, our DFT code's and VASP's mean charges of an element differed by 0.01 e in the median, and by about 0.3 e at most, in perchlorates, where our DFT code's match a calculation with all the electrons."}, "notes": ["Sites are numbered by element in the order of the structure's list, and are given only where an element's atoms differ by 0.05 e or more.", "A Bader charge is not an oxidation state: in a salt it's usually smaller, and in an alloy it also counts how the atoms share the space.", "Our own script averages the atoms' charges, and gives any maximum of the density on a bond between two like atoms of a non-metal or metalloid to those atoms.", "The values leave out spin–orbit coupling.", "The remaining notes are on the crystal's structure and ground state.", "r²SCAN can choose the wrong magnetic order, or give one to a crystal that really has none."], "caution": "The crystal's structure or ground state is in some doubt; see the notes after the results.", "values": {"mean_charges_e": {"Na": 0.86, "Cr": 1.44, "Sn": 1.69, "S": -1.07}, "charges_of_unlike_sites_e": {"S1": -1.13, "S2": -1.05}, "mean_basin_volumes_Å3": {"Na": 9.2, "Cr": 9.8, "Sn": 14.1, "S": 27.5}}, "structure": {"cell": {"a": 7.158, "c": 19.733}, "sites": [["Na", "9d", 0.5, 0, 0.5], ["Cr", "9e", 0.5, 0, 0], ["Sn", "3a", 0, 0, 0], ["S", "6c", 0, 0, 0.267], ["S", "18h", 0.1596, 0.8404, 0.5978]], "relaxed_in": "r²SCAN", "starting_structure": "a calculated one from the Alexandria database"}, "ground_state": {"method": "r²SCAN", "program": "our DFT code", "energy_above_hull_meV_per_atom": 3, "magnetic_order": "antiferromagnetic"}, "notes_on_the_results": {"notes": ["The remaining notes are on the crystal's structure and ground state.", "In its magnetic order, a distortion shifts atoms by up to 0.02 Å, which is averaged out in the structure that is given.", "Without a U, the gap in r²SCAN of a compound with moments on an open d shell can be several times too narrow."]}, "run_times": {"this_property": ["Our DFT code, r²SCAN single point with Bader charges (30 atoms, 100 k-points, spin-polarised): 2.0 min on 16 vCPUs (Intel Xeon)."]}}